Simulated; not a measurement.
{"formula": "SrNi3Pd4O12", "space_group": "Im-3", "property": "lattice thermal conductivity", "of": {"temperature_K": 300}, "method": {"name": "harmonic phonons by finite displacements in r²SCAN+U", "program": "Our DFT code for the forces and phonopy 4.13 for the interpolation, with our own scripts for the force constants and sums", "known_error": "In our tests of r²SCAN, 11 of 136 crystals with a measured structure had an imaginary mode, and in 7 crystals whose lowest mode was at 20i to 73i cm⁻¹, VASP's lay within 9 cm⁻¹ of it."}, "notes": ["The electrons are smeared by 0.15 eV, which weakens any anomaly that comes from the Fermi surface.", "r²SCAN can invent an imaginary mode in a magnetic metal: in our test it gave a stable ferromagnet (hcp Co) a large one, in two programs.", "The k-points can move a metal's low modes far: in our tests a denser mesh raised one by half in one metal, and made a large imaginary one real in another.", "The remaining notes are on the crystal's structure and ground state.", "r²SCAN+U can choose the wrong magnetic order, or give one to a crystal that really has none."], "caution": "Some of these results are doubtful; see the notes after them.", "structure": {"cell": {"a": 7.52}, "sites": [["Sr", "2a", 0, 0, 0], ["Ni", "6b", 0, 0.5, 0.5], ["Pd", "8c", 0.25, 0.25, 0.25], ["O", "24g", 0, 0.1783, 0.3123]], "relaxed_in": "r²SCAN+U (U = 2.4 eV on Ni)", "starting_structure": "a calculated one from the Open Quantum Materials Database"}, "values": {"conductivity_W_per_m_K": null}, "ground_state": {"method": "r²SCAN+U", "program": "our DFT code", "energy_above_hull_meV_per_atom": 96, "magnetic_order": "ferromagnetic", "kind_of_order_is_decided_in_this_method": false}, "notes_on_the_results": {"notes": ["No conductivity was calculated, since the Boltzmann equation needs every phonon to be real.", "The imaginary modes weren't calculated again with more k-points, although too few can make one where the bands are steep.", "There are imaginary modes at 3 of the 3 wavevectors that were calculated. The lowest calculated mode is 146i cm⁻¹ at N. It has 98% of its kinetic energy on O. O moves furthest. So the crystal, as calculated, would distort at 0 K, unless zero-point motion prevents it. Heat can make such a structure stable, which harmonic phonons can't show.", "The remaining notes are on the crystal's structure and ground state.", "The magnetic order is undecided, since the lowest states are too close to rank with confidence.", "The crystal comes out as a metal with its U, which suits insulators: a U favours moments, and an order of charges or orbitals that would open a gap can be missed."]}, "run_times": {"this_property": ["Our DFT code, r²SCAN+U single point (20 atoms, 6×6×6 k-mesh, spin-polarised): 26 s on 4 vCPUs (AMD EPYC).", "Our DFT code, r²SCAN+U single point, 29 runs (spin-polarised): from 60 s (20 atoms, 6×6×6 k-mesh) to 3.1 min (40 atoms, 108 k-points) on 16 vCPUs (AMD EPYC), summing to 67 min.", "phonopy, phonon spectrum and thermal properties from given force constants (20 atoms): 2 s on 4 vCPUs (AMD EPYC).", "phonopy, phonon density of states from given force constants (20 atoms): 2 s on 4 vCPUs (AMD EPYC).", "Together these used 18 vCPU-hours."]}}